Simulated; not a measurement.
{"formula": "Ga2O3", "space_group": "R-3c", "property": "a dopant's or impurity's charge states, levels and formation energy", "of": {"defect": "Sc on Ga's site"}, "series": ["Guests on Ga's site in Ga2O3 (R-3c)", "Sc on Ga's site in different crystals"], "results": {"r²SCAN": {"method": {"name": "r²SCAN supercell at one k-point, searched from several starting structures in PBEsol, corrected for its size, and set against HSE06's band edges, with the energies of the states that are stable or nearly so from a larger supercell of 190 atoms", "program": "VASP 6.6.1 for the supercells and the alignment of the band edges, and our DFT code for the host's permittivities, gap in HSE06 and competing phases, with our own scripts for the search, the relaxations and the size correction", "known_error": "As it's run here, against 16 measured levels of s and p elements on a site (12 in Si or Ge), this method was 0.09 eV off on average, or 7% of the gap (34% at worst), where guessing mid-gap is 31% off. That passed our mark. It gave no value for 2 more. The tests of the method as it's run here weren't blind: the calculation, and our rules for which values count, were refined after results on those cases had been seen, though nothing was fitted to them. Formation energies were checked only for 8 interstitial 3d metals in Si, and were 0.43 eV (16%) from measured ones on average, and mostly too low.", "formation_energies": "They are VASP's, all lowered by 0.08 eV, which is our DFT code's difference from it on single points at a charge of 0, each with its own elements. That is because VASP's PAW files here are lighter."}, "values": {"stable_charges": [0], "transition_levels": [], "formation_energy_with_fermi_level_at_valence_band_top_eV": {"0": 0.53}, "formation_energy_with_fermi_level_in_mid_gap_eV": 0.53, "growth_for_these_energies": {"favours_the_defect": "most", "chemical_potentials_from_elements_at_0_K_eV": {"Sc": -4.7, "Ga": -0.17}, "in_equilibrium_with": ["solid ScGaO₃ from the Materials Project"]}}, "bader_charges": {"method": "Bader's partition of r²SCAN's density in our DFT code, on VASP's structures and spins, in units of e. They are usually much smaller than formal charges.", "by_the_cell's_charge": {"0": {"guest": 2.1, "atom_that_it_replaces": 2.01, "nearest_neighbours": [{"element": "O", "count": 6, "mean_charge": -1.35, "in_the_perfect_crystal": -1.34}]}}}, "second_code": {"method": "Our DFT code repeated the stable states in r²SCAN as single points on VASP's structures and spins, with its own PAW files and its own energies of the elements. It then searched each for a lower electronic state, with the spin free and the atoms held. The structures, the band edges, any change in a larger supercell and any hydrogen-like estimate are taken from the first calculation, so those aren't checked. For a localised carrier only the closed shell at its structure was repeated, since its energy is taken from that.", "formation_energy_from_the_elements_in_mid_gap": {"VASP_eV": -3.91, "dft_eV": -3.99, "difference_as_percent": -2.0}, "search_by_charge": {"0": "It found no state more than 0.05 eV lower."}}}, "HSE06": {"method": {"name": "HSE06 supercell at one k-point, with the atoms relaxed from where r²SCAN left them after a search in PBEsol, and corrected for its size, with r²SCAN's changes of energy in a larger supercell of 190 atoms", "program": "Our DFT code, after the semilocal runs in VASP 6.6.1, with our own scripts for the search, the relaxations and the size correction", "known_error": "As it's run here, against 18 measured levels of s and p elements on a site (13 in Si or Ge), this method was 0.08 eV off on average, or 9% of the gap (36% at worst), and mostly too high, where guessing mid-gap is 32% off. That passed our mark. The tests of the method as it's run here weren't blind: the calculation, and our rules for which values count, were refined after results on those cases had been seen, though nothing was fitted to them."}, "values": {"stable_charges": [0], "further_charges_may_be_stable": true, "transition_levels": []}}, "DD-RSH-CAM": {"method": {"name": "DD-RSH-CAM supercell at one k-point, with the atoms relaxed from where r²SCAN left them after a search in PBEsol, and corrected for its size, with r²SCAN's changes of energy in a larger supercell of 190 atoms", "program": "Our DFT code, after the semilocal runs in VASP 6.6.1, with our own scripts for the search, the relaxations and the size correction", "known_error": "As it's run here, against 16 measured levels of s and p elements on a site (13 in Si or Ge), this method was 0.10 eV off on average, or 10% of the gap (42% at worst), and mostly too high, where guessing mid-gap is 31% off. That passed our mark. It gave no value for 2 more. The tests of the method as it's run here weren't blind: the calculation, and our rules for which values count, were refined after results on those cases had been seen, though nothing was fitted to them."}, "values": {"host_band_gap_eV": 5.89, "stable_charges": [0], "further_charges_may_be_stable": true, "transition_levels": []}}}, "formation_energy_from_the_elements_in_mid_gap": {"about": "The guest comes from its element at 0 K, and any atom that it replaces returns to its own, so no compound limits their chemical potentials. The Fermi level is in the middle of HSE06's gap, and each method has its own lowest charge there. The elements have r²SCAN's structures and magnetic orders in each method, but for weak moments and moves worth under 0.05 eV, and any change that r²SCAN found in a larger supercell is added in each. Unless it's noted otherwise, the r²SCAN and rev-vdW-DF2 values are VASP's, shifted by our DFT code's difference from it on single points in r²SCAN. The HSE06 value comes from the same code and supercells as its levels, with no dispersion forces. The rev-vdW-DF2 value comes from single points in VASP on r²SCAN's structures and spins, at each charge within 0.5 eV of the lowest in r²SCAN. HSE06's and rev-vdW-DF2's formation energies haven't been checked against measurements. HSE06's value rests on elemental Sc, and a hybrid is poorly suited to a metal with partly filled d bands.", "r²SCAN": {"program": "VASP, shifted towards our DFT code", "charge": 0, "energy_eV": -3.99}, "HSE06": {"program": "our DFT code", "charge": 0, "energy_eV": -4.12, "by_charge_with_fermi_level_at_valence_band_top_eV": {"0": -4.12}}, "rev-vdW-DF2": {"program": "VASP, shifted towards our DFT code", "charge": 0, "energy_eV": -3.87}, "agreement": {"on_the_sign": "they agree", "spread_eV": 0.25, "spread_as_percent_of_the_mean_size": 6}}, "explaining_quantities": {"about": "These are for the first supercell, and the charges that came out stable, except those whose energy is only an estimate. Each functional relaxes from the last one's structure, and stops once it's predicted to gain under 8 meV more (16 in r²SCAN, after its first step), so distances may be a few hundredths of an Å off its own minimum, or still the last one's. One k-point can split bonds that should be equal, by as much as 6% for a soft centre in a narrow gap, and so a splitting of that size doesn't show a real distortion. A guest's move off its site may be false too. Orbitals are Kohn–Sham ones at the supercell's one k-point, which misses the band edges, and count from that functional's own valence-band top with no correction for the cell's charge, so they aren't transition levels. The nearest atoms needn't all be bonded.", "host_band_edges_on_r²SCAN's_structure_with_the_mean_potentials_aligned": {"r²SCAN": {"valence_band_top_eV": 0.0, "conduction_band_bottom_eV": 3.54}, "HSE06": {"valence_band_top_eV": -0.8, "conduction_band_bottom_eV": 3.83}}, "host_static_permittivity_in_r²SCAN_principal_values": [12.3, 12.3, 18.1], "r²SCAN": {"moments_and_shares": "within VASP's atomic spheres", "nearest_atoms_of_the_replaced_atom_Å": {"O": [1.93, 1.93, 1.93, 2.07, 2.07, 2.07]}, "by_charge": {"+1": {"is_settled": false, "nearest_atoms_Å": {"O": [1.97, 2.01, 2.01, 2.11, 2.16, 2.28]}, "guest_off_its_site_Å": 0.1, "largest_move_of_a_host_atom_Å": 0.17, "percent_of_the_trapped_carrier_on_the_guest": 1}, "0": {"nearest_atoms_Å": {"O": [2.02, 2.02, 2.02, 2.16, 2.16, 2.16]}, "guest_off_its_site_Å": 0.03, "largest_move_of_a_host_atom_Å": 0.11, "the_cell's_moment_μB": 0, "highest_filled_orbital": {"eV": -0.09, "percent_on_the_guest": 0}, "lowest_empty_orbital": {"eV": 4.79, "percent_on_the_guest": 1}}}}, "HSE06": {"moments_and_shares": "Hirshfeld's and Voronoi's, in our DFT code", "nearest_atoms_of_the_replaced_atom_Å": {"O": [1.93, 1.93, 1.93, 2.07, 2.07, 2.07]}, "by_charge": {"+2": {"is_settled": false, "nearest_atoms_Å": {"O": [1.93, 2.0, 2.01, 2.03, 2.16, 2.2]}, "guest_off_its_site_Å": 0.24, "largest_move_of_a_host_atom_Å": 0.92, "the_cell's_moment_μB": 0, "highest_filled_orbital": {"eV": -0.12, "percent_on_the_guest": 0}, "lowest_empty_orbital": {"eV": 5.22, "percent_on_the_guest": 2}}, "0": {"nearest_atoms_Å": {"O": [2.0, 2.0, 2.0, 2.14, 2.14, 2.14]}, "guest_off_its_site_Å": 0.04, "largest_move_of_a_host_atom_Å": 0.09, "the_cell's_moment_μB": 0, "highest_filled_orbital": {"eV": -0.11, "percent_on_the_guest": 0}, "lowest_empty_orbital": {"eV": 5.9, "percent_on_the_guest": 0}}}}, "DD-RSH-CAM": {"moments_and_shares": "Hirshfeld's and Voronoi's, in our DFT code", "nearest_atoms_of_the_replaced_atom_Å": {"O": [1.93, 1.93, 1.93, 2.07, 2.07, 2.07]}, "by_charge": {"+2": {"is_settled": false, "nearest_atoms_Å": {"O": [1.94, 2.0, 2.02, 2.02, 2.15, 2.21]}, "guest_off_its_site_Å": 0.23, "largest_move_of_a_host_atom_Å": 0.92, "the_cell's_moment_μB": 0, "highest_filled_orbital": {"eV": -0.14, "percent_on_the_guest": 0}, "lowest_empty_orbital": {"eV": 6.72, "percent_on_the_guest": 2}}, "0": {"nearest_atoms_Å": {"O": [2.01, 2.02, 2.02, 2.14, 2.14, 2.14]}, "guest_off_its_site_Å": 0.03, "largest_move_of_a_host_atom_Å": 0.1, "the_cell's_moment_μB": 0, "highest_filled_orbital": {"eV": -0.12, "percent_on_the_guest": 0}, "lowest_empty_orbital": {"eV": 7.23, "percent_on_the_guest": 0}}}}}, "structure": {"host": {"relaxed_in": "r²SCAN", "relaxed_by": "our DFT code", "cell": {"a": 4.986, "c": 13.444}, "sites": [["Ga", "12c", 0, 0, 0.1446], ["O", "18e", 0.3036, 0, 0.25]], "starting_structure": "a measured one from the Crystallography Open Database"}, "defect_in_r²SCAN": {"supercell_vectors_Å": [[-4.986, -8.635, 0.0], [-9.971, 0.0, 0.0], [-4.986, -2.878, -8.962]], "the_16_nearest_atoms_from_the_guest_by_charge_Å": {"+1, not settled": [["O", 0.81, -1.6, -0.81], ["O", 0.98, 1.59, -0.73], ["O", -1.84, 0.21, -0.78], ["O", -0.74, -1.26, 1.53], ["O", 1.51, 0.09, 1.54], ["O", -0.87, 1.5, 1.48], ["Ga", 0.0, -2.86, 0.67], ["Ga", 0.09, 0.01, 2.97], ["Ga", 2.49, 1.54, 0.68], ["Ga", -2.64, 1.53, 0.59], ["O", -1.51, -2.8, -0.74], ["O", 3.21, 0.2, -0.74], ["Ga", -2.53, -1.39, -1.6], ["Ga", 2.53, -1.39, -1.62], ["Ga", -0.01, 2.98, -1.59], ["O", -1.74, 2.81, -0.73]], "0": [["O", 0.81, -1.66, -0.83], ["O", 1.03, 1.53, -0.83], ["O", -1.84, 0.14, -0.83], ["O", 1.55, 0.02, 1.49], ["O", -0.76, -1.36, 1.49], ["O", -0.8, 1.33, 1.5], ["Ga", 0.0, 0.0, 2.87], ["Ga", 0.0, -2.91, 0.63], ["Ga", -2.52, 1.45, 0.63], ["Ga", 2.52, 1.46, 0.63], ["Ga", -2.52, -1.45, -1.64], ["Ga", 2.52, -1.45, -1.64], ["Ga", 0.0, 2.91, -1.64], ["O", -1.51, -2.87, -0.79], ["O", 3.24, 0.13, -0.79], ["O", -1.73, 2.75, -0.79]]}}}, "notes": {"on all the methods": ["Charges from +2 to −2 were calculated, in a supercell of 80 atoms whose images lie 10.0 Å apart. There, at one mean-value k-point, away from Γ, VASP relaxed 42 defect structures with PBEsol, and then, with r²SCAN, the best at each charge that the defect held. A relaxation stops, often at its first step in the second functional, once it is predicted to gain under 4 meV more in the first or 8 meV in the second (16 after its first step), and that gain is counted. One that runs out of steps may have up to 50 meV left. The size correction (after Kumagai and Oba) uses a static permittivity of 12.3 to 18.1 by axis. Of the structures in PBEsol, 16 began from random distortions, at charges of +2 and 0, and ten of these came to no usable end. Where PBEsol left other forms near the best there, the lowest few were relaxed in r²SCAN too. That stage found no clearly lower state that is counted.", "An electron that might trap itself beside it wasn't sought.", "Only the nearest neighbours are listed, so longer bonds may be left out.", "Every value leaves out spin–orbit coupling, which in r²SCAN hardly changes the host's gap.", "The host was relaxed with its symmetry kept. On a coarser k-mesh that both codes took, VASP's gap with the supercell's PAW files differs from our DFT code's in HSE06 by −0.019 eV (−0.4%), and in DD-RSH-CAM by −0.041 eV (−0.7%). The conduction-band bottom is set by our DFT code's gap, so depths below it from VASP's cells would change by as much against VASP's own.", "DD-RSH-CAM's share of exact exchange comes from the electronic permittivity in r²SCAN, and wasn't made self-consistent. Fitted to the screening in the random-phase approximation on r²SCAN's bands, its inverse range is 1.53 Å⁻¹.", "The search can still miss a lower structure. In 91 settled defects of a random sample, twelve further random starting structures at each charge that they held lowered the least energy at some Fermi level by over 0.1 eV in 11, in r²SCAN's first supercell. The median of those falls was 0.4 eV (17% of the gap), and the largest 1.9 eV. Counting unstable charges too, 27 of 424 states fell by over 0.1 eV. This record's values include no such further random structures.", "To scale any error here, 0.1 eV is 2.2% of this crystal's gap in HSE06. The tests and other runs of ours that the methods' notes cite mostly used earlier builds of the programs."], "on r²SCAN": ["Aligned by the mean electrostatic potential, HSE06's valence-band top lies 0.80 eV below r²SCAN's, and its conduction-band bottom 0.29 eV above r²SCAN's, whose gap is 3.54 eV with the supercell's settings. Unless it is said below, a deep level stays put while those edges move, so its depth changes by that edge's shift.", "With r²SCAN, VASP also relaxed the states that are stable or nearly so in a larger supercell, of 190 atoms whose images lie 13.3 Å apart, and corrected them likewise. That changed their energies by +0.07 eV at +2, +0.03 eV at +1 with the hole trapped and −0.01 eV at 0. The results include those changes, while the structures and the relaxation that follows a capture are the first cell's. Any other charge takes the change of the nearest one that was repeated without a trapped carrier. Counting from the valence-band top, the first cell alone gave (+1/0) at 0.59 eV. Not all of that is settled.", "At a charge of 0, it has 6 O at 2.02 to 2.16 Å, where Ga had 6 O at 1.93 to 2.07 Å. At a charge of +1 the defect has the localised hole. 66% of its orbital is on one O, with 9% on another O nearby. The first O's 3 bonds to Ga, of 1.91 to 2.08 Å, lengthen by between 0.05 and 0.24 Å, and its bond to Sc, of 2.16 Å, lengthens by 0.12 Å.", "At a charge of +2 it or the atoms near it can rearrange, but the best such structure that was found misses being stable by 0.05 eV where it comes nearest: it has 6 O at 1.94 to 2.21 Å, where Ga had 6 O at 1.93 to 2.07 Å, and one O atom has moved 0.9 Å off its site, and two O have formed a bond of 1.51 Å.", "The following capture's numbers are only for information, and aren't settled, since the energy of one of its two charges isn't. The atoms then move, by 2.3 amu^½ Å in mass-weighted distance, and give 1.16 eV to phonons, so the emission peaks at 2.93 eV. Of that relaxation, 0.35 eV is the correction for the cell's size, mostly for the ions' polarisation beyond it. The motion and its forces are only those within the cell. By the forces that set off that motion, the phonons' mean energy is 54 meV, and so the Huang–Rhys factor is 22. That makes the band 0.59 eV wide at half its height in the cold, and 0.67 eV at 300 K. The two states' parabolas cross 1.8 eV up, which is the classical barrier to capture without light. Any error in HSE06's gap passes into these energies.", "Where Sc has a partly filled d or f shell, its levels are less sure, since r²SCAN misplaces such a shell.", "A hole traps itself beside it by 0.55 eV, and in the perfect crystal by 0.56 eV, so the defect hardly binds it, and the energy and levels at a charge of +1 aren't counted.", "These numbers aren't settled, and are only for information. With the Fermi level at the valence-band top, the formation energy came out at 0.04 eV at a charge of +2 and −0.01 eV at +1. A localised carrier's energy is from an orbital of the distorted cell without it, and moves with its band edge from r²SCAN to HSE06. Counted from the valence-band top, the runs put the level (+1/0) at 0.55 eV.", "O₂ is taken as no richer than at 1000 K and 1 bar, and all else is at 0 K.", "HSE06 often makes so wide a gap too narrow, by a few tenths of an eV or, in the widest, by over 2 eV, so levels may lie further from one edge or both than is given, and one just inside the true gap may be missed. The edges' error also passes into the formation energies of charged states, and of those with a shallow or localised carrier.", "The chemical potentials rest on energies at 0 K in r²SCAN, by our DFT code, of the elements, the host and any competing phases, each relaxed within its symmetry and searched for lower magnetic states in small cells. Those phases were picked from lists of known and predicted crystals by earlier calculations and learned potentials' estimates, so one may have been missed. Unmeasured cells that seem to be only the host with a little of the guest weren't counted.", "The formation energy depends only on the difference between the two chemical potentials, and other pairs may give the same.", "The potentials depend on a compound of which our lists have no measured structure. If it isn't really so stable, the defect would usually cost less."], "on HSE06": ["Our DFT code then relaxed the perfect cell and three of the defect's structures in HSE06, on the same lattice. The perfect cell's atoms hardly moved. That hardly changed the gap.", "The study in r²SCAN has these doubts. A hole traps itself beside it by 0.55 eV, and in the perfect crystal by 0.56 eV, so the defect hardly binds it, and the energy and levels at a charge of +1 aren't counted. The hybrid started only from its structures, so a level beside a charge of +1 isn't settled here either.", "At a charge of +2, some of the holes are in a bond between the host's own O atoms. In HSE06 the lowest such bond that we found in the perfect crystal, calculated likewise, has its own level (+2/0) 0.39 eV above the valence-band top. The defect's state in HSE06 lies 0.06 eV higher than it would with such holes in such bonds far away, so they are taken as the host's, and that method counts no charge from +2 up. Whether a charge more positive than 0 is stable isn't known.", "At each structure's end our DFT code searched for a lower electronic state, with the net spin free. The atoms were held in that search, so it can miss a state that is lower only once they have moved. For the states that count it found none more than 0.03 eV lower.", "With r²SCAN, VASP also relaxed the states that are stable or nearly so in a larger supercell, of 190 atoms whose images lie 13.3 Å apart, and corrected them likewise. That changed their energies by +0.07 eV at +2, +0.03 eV at +1 and −0.01 eV at 0. HSE06 wasn't run in that cell, and its energies at those charges are given the same changes. Any other charge takes the change of the nearest one that was repeated without a trapped carrier. Where its own hole is spread and not trapped, that state takes the change of the one without it.", "As the Fermi level rises through the gap, the defect's charge seems to go from +2 to 0. (+2/0) isn't settled, and came out 0.36 eV above the valence-band top and 4.28 eV below the conduction-band bottom. It takes more than one electron at once (negative U), and there the charge +1 lies 0.19 eV higher. No negative state was found to be stable in the gap.", "Counting from the valence-band top, the study from r²SCAN's energies, in the same gap, has (+1/0) at 0.55 eV. That study's energy at a charge of +1 isn't plain r²SCAN's, whose self-interaction tends to spread a carrier. The trapped hole's energy is taken from its orbital, as calculated in the same structure without that carrier. Not all of that study's levels are settled.", "At a charge of 0, it has 6 O at 2.00 to 2.14 Å, where Ga had 6 O at 1.93 to 2.07 Å. At a charge of +2, it has 6 O at 1.93 to 2.20 Å, where Ga had 6 O at 1.93 to 2.07 Å, and one O atom has moved 0.9 Å off its site, and two O have formed a bond of 1.47 Å.", "The defect's own relaxation in HSE06 gained 0.05 eV at +2, 0.03 eV at +1 and 0.01 eV at 0. With self-interaction taken out, the study in r²SCAN traps a hole 0.55 eV from the valence-band top, at a charge of +1. Methods can differ by half an eV or more on such a carrier, even on one structure.", "The following capture's numbers are only for information, and aren't settled, since one of its two states isn't counted as stable. Of that relaxation, 0.34 eV is the correction for the cell's size, mostly for the ions' polarisation beyond it. The motion and its forces are only those within the cell. By the forces that set off that motion, the phonons' mean energy is 53 meV, and so the Huang–Rhys factor is 84. The two states' parabolas cross 0.01 eV up, which is the classical barrier to capture without light. Any error in HSE06's gap passes into these energies. That isn't among the levels above, since the state at a charge of +1 misses being stable by 0.19 eV where it comes nearest. In that state, with one unpaired electron and 71% of the atoms' spin on one O, it has 6 O at 1.98 to 2.25 Å, where Ga had 6 O at 1.93 to 2.07 Å.", "Where Sc has a partly filled d or f shell, its levels are less sure, since its starting structures and spins come from semilocal functionals, and a hybrid too can misplace such a shell.", "HSE06 often makes so wide a gap too narrow, by a few tenths of an eV or, in the widest, by over 2 eV, so levels may lie further from one edge or both than is given, and one just inside the true gap may be missed.", "This Sc has no valence electron left to give once the defect's charge is 0, so at +2 the further holes are on the host's atoms."], "on DD-RSH-CAM": ["Our DFT code then relaxed the perfect cell and three of the defect's structures in DD-RSH-CAM, on the same lattice. The perfect cell's atoms moved by up to 0.01 Å, which gained 0.00 eV, and the defect's structures were given the same moves beforehand. The valence-band top and the gap of 5.89 eV are DD-RSH-CAM's by our DFT code for the crystal's own cell, whose atoms were relaxed likewise, but on a k-mesh and with its symmetry kept. That hardly changed the gap. DD-RSH-CAM's share of exact exchange falls from 100% at short range to 25% at long range, which is the inverse of the crystal's electronic permittivity, and is half way between at 0.3 Å.", "The study in r²SCAN has these doubts. A hole traps itself beside it by 0.55 eV, and in the perfect crystal by 0.56 eV, so the defect hardly binds it, and the energy and levels at a charge of +1 aren't counted. The hybrid started only from its structures, so a level beside a charge of +1 isn't settled here either.", "At a charge of +2, some of the holes are in a bond between the host's own O atoms. In DD-RSH-CAM the lowest such bond that we found in the perfect crystal, calculated likewise, has its own level (+2/0) 1.29 eV above the valence-band top. The defect's state in DD-RSH-CAM lies 0.11 eV higher than it would with such holes in such bonds far away, so they are taken as the host's, and that method counts no charge from +2 up. Whether a charge more positive than 0 is stable isn't known.", "At each structure's end our DFT code searched for a lower electronic state, with the net spin free. The atoms were held in that search, so it can miss a state that is lower only once they have moved. For the states that count it found none more than 0.03 eV lower.", "With r²SCAN, VASP also relaxed the states that are stable or nearly so in a larger supercell, of 190 atoms whose images lie 13.3 Å apart, and corrected them likewise. That changed their energies by +0.07 eV at +2, +0.03 eV at +1 and −0.01 eV at 0. DD-RSH-CAM wasn't run in that cell, and its energies at those charges are given the same changes. Any other charge takes the change of the nearest one that was repeated without a trapped carrier. Where its own hole is spread and not trapped, that state takes the change of the one without it.", "As the Fermi level rises through the gap, the defect's charge seems to go from +2 to 0. (+2/0) isn't settled, and came out 1.23 eV above the valence-band top and 4.66 eV below the conduction-band bottom. It takes more than one electron at once, but there the charge +1 lies 0.02 eV higher, so near that a negative U isn't shown. No negative state was found to be stable in the gap.", "Counting from the valence-band top, the study from r²SCAN's energies, in HSE06's gap of 4.6 eV, has (+1/0) at 0.55 eV. That study's energy at a charge of +1 isn't plain r²SCAN's, whose self-interaction tends to spread a carrier. The trapped hole's energy is taken from its orbital, as calculated in the same structure without that carrier. Not all of that study's levels are settled.", "At a charge of 0, it has 6 O at 2.01 to 2.14 Å, where Ga had 6 O at 1.93 to 2.07 Å. At a charge of +2, it has 6 O at 1.94 to 2.21 Å, where Ga had 6 O at 1.93 to 2.07 Å, and one O atom has moved 0.9 Å off its site, and two O have formed a bond of 1.46 Å.", "The defect's own relaxation in DD-RSH-CAM gained 0.10 eV at +2, 0.08 eV at +1 and 0.02 eV at 0. With self-interaction taken out, the study in r²SCAN traps a hole 0.55 eV from the valence-band top, at a charge of +1. Methods can differ by half an eV or more on such a carrier, even on one structure.", "The following capture's numbers are only for information, and aren't settled, since one of its two states isn't counted as stable. Its luminescence isn't settled, since a carrier has a wide orbital, which in so small a cell gains too much by exchange with itself, so these numbers are only for information. Of that relaxation, 0.33 eV is the correction for the cell's size, mostly for the ions' polarisation beyond it. The motion and its forces are only those within the cell. By the forces that set off that motion, the phonons' mean energy is 41 meV, and so the Huang–Rhys factor is 118. The two states' parabolas cross 0.00 eV up, which is the classical barrier to capture without light. Any error in DD-RSH-CAM's gap passes into these energies. That isn't among the levels above, since the state at a charge of +1 misses being stable by 0.02 eV where it comes nearest. In that state, with one unpaired electron and 83% of the atoms' spin on one O, it has 6 O at 1.97 to 2.29 Å, where Ga had 6 O at 1.93 to 2.07 Å.", "Where Sc has a partly filled d or f shell, its levels are less sure, since its starting structures and spins come from semilocal functionals, and a hybrid too can misplace such a shell.", "In our tests on oxides of Zn, Cd or main-group metals, DD-RSH-CAM's gap was usually wider than the measured one, in nine of them by 0.7 eV on average. So this gap may be too wide, and levels may lie nearer one edge or both than is given.", "This Sc has no valence electron left to give once the defect's charge is 0, so at +2 the further holes are on the host's atoms."]}, "run_times": ["HSE06 single point, with a search for lower states, in our DFT code, 2 runs (80 atoms): 212 to 406 s each on 8 vCPUs (AMD EPYC).", "HSE06 relaxation, with a search for lower states, in our DFT code, 5 runs (80 atoms): 111 to 1,375 s each on 8 vCPUs (AMD EPYC, Intel Xeon).", "HSE06 band edges of the host in our DFT code (10 atoms): 11 s on 16 vCPUs (AMD EPYC).", "HSE06 relaxation of the host's own cell in our DFT code (10 atoms): 19 s on 8 vCPUs (AMD EPYC).", "DD-RSH-CAM single point, with a search for lower states, in our DFT code, 2 runs (80 atoms): 341 to 669 s each on 8 vCPUs (AMD EPYC).", "DD-RSH-CAM relaxation, with a search for lower states, in our DFT code, 5 runs (80 atoms): 235 to 1,341 s each on 8 vCPUs (AMD EPYC, Intel Xeon).", "DD-RSH-CAM band edges of the host in our DFT code (10 atoms): 16 s on 16 vCPUs (AMD EPYC).", "DD-RSH-CAM relaxation of the host's own cell in our DFT code (10 atoms): 51 s on 8 vCPUs (AMD EPYC).", "DD-RSH-CAM band edges of the host in our DFT code (10 atoms): 34 s on 8 vCPUs (AMD EPYC).", "HSE06 single point of a reference in our DFT code, 2 runs (2 to 4 atoms): 34 to 37 s each on 8 vCPUs (AMD EPYC).", "r²SCAN single point, with a search for lower states, in our DFT code, 3 runs (80 atoms): 33 to 118 s each on 8 vCPUs (AMD EPYC, Intel Xeon).", "r²SCAN single point of a reference in our DFT code, 2 runs (2 to 4 atoms): 4 to 11 s each on 8 vCPUs (AMD EPYC)."]}